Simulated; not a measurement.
{"material": "AlN with Zn on 16.7% of the cation sites and Hf on 16.7% of the cation sites, as a (0001) film at 0% biaxial strain", "series": ["AlN with 8 X on cation sites and 8 Hf on cation sites, in a cell of 48 formula units, as a film at 0% strain: the element X changes", "AlN with 8 Zn on cation sites and 8 X on cation sites, in a cell of 48 formula units, as a film at 0% strain: the element X changes", "AlN with n Zn on cation sites and n Hf on cation sites, in a cell of 48 formula units, as a film at 0% strain: the number n changes", "AlN with 8 Zn on cation sites and 8 Hf on cation sites, in a cell of 48 formula units, as a film: the strain changes"], "method": "Plane-wave PAW DFT in our DFT code, with static nuclei, in a neutral periodic cell of 48 formula units, Al32Zn8Hf8N48. Structures were searched with the learned potential PET-MAD, which also proposed the steps, and relaxed on r²SCAN+rVV10's forces at the k-point (¼, ¼, ¼). Values in r²SCAN, PBEsol and LDA are each relaxed again in that functional, on its own lattice, and HSE06's are single points on the r²SCAN+rVV10 structures. Energies, gaps and charges are taken on four k-points that include Γ, after a search for lower electronic states, which also tries spin in the main method, and in the others if the gap is narrow. A gap is between the last filled and the first empty level there, a defect's included. The smooth cutoff is centred at 570 eV, or 510 eV in HSE06. The film is a bulk cell with no surfaces, whose plane is held at this strain from the same composition's stress-free wurtzite phase (positive is tensile). Its height is free. The cations are in one fixed quasi-random arrangement. Coordinations are Hoppe's effective ones, with their weighted bond lengths. The dopants' and vacancies' sites aren't searched again in the reversed state, so it can differ in energy. Uniform reversal is a climbing elastic band on which the columns of atoms along c are held in step. The atoms are otherwise free. A barrier is its top over the starting state. That top wasn't tested for a second unstable direction, so a lower way may lie beside it. The polarisation is half the charge that a reversal moves along c, by Berry phases. Those phases, and the images' and the reversed state's energies, are at (¼, ¼, ¼). The steepest slope is the field along c at which the band's own path would run downhill throughout. Nothing is relaxed in a field, so it only estimates the intrinsic coercive field. Real films switch by nuclei and moving walls, at lower fields. The free path holds no atoms, and its barrier depends on the cell's size. It was searched with PET-MAD, on which its way between the saddles rests. The other methods have only the saddle that is highest in the main one.", "known_errors": ["The checks against measurements give mean differences, for r²SCAN+rVV10 unless another method is named. Our marks were set beforehand. A value's is in brackets, and changes between compositions or stresses have to be within 50% of their size, with 80% going the right way.", "The polarisation, against the remanent one of AlScN, AlBN, AlYN, AlGdN, GaScN and ZnMgO films: 7% off on 15 values (mark 10%); the changes are 37% off; 6 of 6 go the right way. This met our marks.", "The steepest slope of a uniform reversal's energy against its polarisation, in stress-free cells, against alloy films' coercive fields: 4.0 times as large on 9 values (mark 50%). This missed our marks. In clamped AlScN it's 6 times. Films switch by nuclei and moving walls.", "That slope's relative changes, against those of coercive fields: the changes are 39% off; 12 of 14 go the right way. This met our marks.", "Barriers have no measured values. Other dopants weren't checked, nor the effects of vacancies.", "VASP's r²SCAN+rVV10 differs by 1% on 6 barriers (of 228 meV per formula unit on average).", "In undoped crystals, on 24 barriers (of 409 meV per formula unit on average), the differences from the RPA are 3% for r²SCAN+rVV10, 4% for r²SCAN, 8% for PBEsol, 4% for LDA and 2% for HSE06.", "The free path is searched twice, the second time harder, and the lower sound one is kept. ", "Our DFT code warns that the Berry phases' mesh is coarse, but 2×2×4 k-points changed 7 polarisations by 0.2% at most.", "Another quasi-random arrangement of the dopants changed 12 uniform barriers by 4% on average, and 19 meV per formula unit at most."], "starting_state": {"r²SCAN+rVV10": {"a_A": 3.214, "c_A": 5.054, "c_over_a": 1.573, "mean_u": 0.3868, "least_and_most_buckling_of_a_column_A": [0.35, 0.67], "volume_per_cation_site_A3": 22.6, "by_element": {"Al": {"coordination": 3.9, "bond_A": 1.898, "bader_charge_e": 2.5}, "Zn": {"coordination": 3.9, "bond_A": 2.036, "bader_charge_e": 1.09}, "Hf": {"coordination": 4.0, "bond_A": 2.043, "bader_charge_e": 2.33}, "N": {"coordination": 3.8, "bond_A": 1.935, "bader_charge_e": -2.23}}, "mean_stress_in_the_plane_GPa": 0.0}, "gap_eV": {"r²SCAN+rVV10": 2.39, "HSE06": 3.2}}, "uniform_reversal": {"by the layered hexagonal structure": {"motion": "Each buckled layer flattens, and buckles the other way.", "barrier_meV_per_formula_unit": {"r²SCAN+rVV10": 316.9, "r²SCAN": 322.2, "PBEsol": 284.2, "LDA": 290.0, "HSE06": 322.0}, "polarisation_uC_per_cm2": {"r²SCAN+rVV10": 120.5, "r²SCAN": 120.6, "PBEsol": 119.6, "LDA": 121.2}, "steepest_slope_as_a_field_there_and_back_MV_per_cm": {"r²SCAN+rVV10": [27.5, 27.5], "r²SCAN": [27.8, 27.7], "PBEsol": [24.9, 24.8], "LDA": [25.9, 25.7]}, "reversed_state's_energy_meV_per_formula_unit": {"r²SCAN+rVV10": -8.1, "r²SCAN": -7.9, "PBEsol": -8.0, "LDA": -8.4}, "r²SCAN+rVV10": {"anions'_mean_travel_against_the_cations_A": 1.144, "effective_charge_of_an_anion_over_that_travel_e": -2.97, "images": {"charge_switched_uC_per_cm2": [0.0, 7.7, 19.9, 38.6, 63.1, 90.6, 119.1, 148.0, 176.5, 202.1, 221.0, 233.2, 241.0], "energy_meV_per_formula_unit": [0.0, 14.4, 57.0, 128.6, 217.2, 289.7, 316.8, 288.9, 213.1, 119.9, 48.3, 6.1, -8.1], "largest_force_left_eV_per_A": 0.08}}, "top": {"r²SCAN+rVV10": {"a_A": 3.214, "c_A": 4.612, "c_over_a": 1.435, "mean_u": 0.499, "least_and_most_buckling_of_a_column_A": [-0.02, 0.02], "volume_per_cation_site_A3": 20.62, "by_element": {"Al": {"coordination": 3.4, "bond_A": 1.838, "bader_charge_e": 2.52}, "Zn": {"coordination": 3.3, "bond_A": 1.939, "bader_charge_e": 1.11}, "Hf": {"coordination": 4.2, "bond_A": 2.027, "bader_charge_e": 2.33}, "N": {"coordination": 3.4, "bond_A": 1.877, "bader_charge_e": -2.25}}, "mean_stress_in_the_plane_GPa": -25.0}, "gap_eV": {"r²SCAN+rVV10": 1.31, "HSE06": 2.16}}}}, "lowest_free_path_found": {"search": "PET-MAD relaxed 10 paths, towards 1 reversed state. The one that was kept, by its r²SCAN+rVV10 top, began as the route by the layered hexagonal structure, taken by single columns. It has 16 high summits in PET-MAD, of which r²SCAN+rVV10 refined 3.", "barrier_meV_per_formula_unit": {"r²SCAN+rVV10": 74.5, "r²SCAN": 71.4, "PBEsol": 72.2, "LDA": 74.9, "HSE06": 70.1}, "r²SCAN+rVV10": {"barrier_eV_per_cell": 3.58, "barrier_over_the_lowest_uniform_one": 0.24, "columns_at_the_top": {"under a fifth of the way": 7, "on their way": 1, "over four fifths of the way": 16}}, "top": {"r²SCAN+rVV10": {"a_A": 3.214, "c_A": 5.096, "c_over_a": 1.586, "mean_u": 0.5384, "least_and_most_buckling_of_a_column_A": [-0.7, 0.65], "volume_per_cation_site_A3": 22.79, "by_element": {"Al": {"coordination": 3.9, "bond_A": 1.887, "bader_charge_e": 2.5}, "Zn": {"coordination": 3.9, "bond_A": 2.031, "bader_charge_e": 1.09}, "Hf": {"coordination": 4.0, "bond_A": 2.051, "bader_charge_e": 2.35}, "N": {"coordination": 3.8, "bond_A": 1.927, "bader_charge_e": -2.24}}, "mean_stress_in_the_plane_GPa": -1.7}, "gap_eV": {"r²SCAN+rVV10": 2.24, "HSE06": 3.03}}}, "changes": {"from": "AlN with Zn on 16.7% of the cation sites and Hf on 16.7% of the cation sites, stress-free", "the barrier to uniform reversal by the layered hexagonal structure, in meV per formula unit": {"r²SCAN+rVV10": 154.6, "r²SCAN": 149.8, "PBEsol": 152.2, "LDA": 159.2, "HSE06": 162.0, "methods_agree_on_the_sign": "yes"}, "the barrier on the lowest free path found, in meV per formula unit": {"r²SCAN+rVV10": 0.8, "r²SCAN": 1.5, "PBEsol": 1.4, "LDA": 0.7, "HSE06": 2.5, "methods_agree_on_the_sign": "too close to tell"}, "the polarisation that reverses by the layered hexagonal structure, in μC/cm²": {"r²SCAN+rVV10": 0.0, "r²SCAN": 0.0, "PBEsol": -0.1, "LDA": 0.0, "methods_agree_on_the_sign": "too close to tell"}}, "r²SCAN+rVV10_structure_at_the_top_by_the_layered_hexagonal_structure": {"cell_A": [[9.641, 0.0, 0.0], [0.0, 11.132, 0.0], [0.0, 0.0, 9.223]], "fractional_positions": {"Al": "0.9933 0.0134 0.9733; 0.1627 0.2461 0.9724; 0.9971 0.1642 0.2289; 0.9874 0.0052 0.4713; 0.1603 0.2460 0.4728; 0.9981 0.1671 0.7156; 0.1632 0.4107 0.7187; 0.0013 0.6782 0.2237; 0.1663 0.9329 0.2250; 0.9962 0.5005 0.4751; 0.9935 0.6689 0.7193; 0.1621 0.9335 0.7187; 0.3298 0.1675 0.2305; 0.5014 0.4024 0.2235; 0.5036 0.2429 0.4833; 0.3395 0.4953 0.9618; 0.5057 0.7467 0.9408; 0.4969 0.9259 0.2265; 0.5121 0.7527 0.4995; 0.5010 0.9193 0.7186; 0.8305 0.2440 0.9547; 0.6630 0.1565 0.2297; 0.6687 0.9942 0.4748; 0.8283 0.2449 0.4891; 0.6684 0.1570 0.7150; 0.8363 0.4132 0.7158; 0.6642 0.4979 0.9460; 0.8329 0.9248 0.2054; 0.6702 0.5004 0.4970; 0.8312 0.7573 0.4800; 0.6768 0.6686 0.7253; 0.8320 0.9202 0.7405", "Zn": "0.1643 0.4103 0.2255; 0.3377 0.0017 0.9683; 0.3405 0.0102 0.4775; 0.3257 0.1608 0.7172; 0.5042 0.4118 0.7222; 0.3350 0.6666 0.7190; 0.6577 0.9924 0.9726; 0.8275 0.7578 0.9649", "Hf": "0.0032 0.4973 0.9716; 0.1737 0.7644 0.9572; 0.1680 0.7606 0.4827; 0.4974 0.2445 0.9562; 0.3399 0.6649 0.2169; 0.3384 0.4877 0.4836; 0.8309 0.4077 0.2318; 0.6741 0.6703 0.2143", "N": "0.9975 0.0041 0.2199; 0.1567 0.2431 0.2266; 0.9927 0.1681 0.4768; 0.1488 0.4120 0.4897; 0.9940 0.0048 0.7235; 0.1563 0.2502 0.7176; 0.9956 0.1755 0.9668; 0.1808 0.4104 0.9527; 0.0008 0.5154 0.2163; 0.1618 0.7634 0.2202; 0.9922 0.6626 0.4764; 0.1539 0.9330 0.4703; 0.9966 0.5022 0.7292; 0.1576 0.7597 0.7186; 0.9997 0.6734 0.9660; 0.1535 0.9347 0.9719; 0.3333 0.0020 0.2283; 0.5047 0.2416 0.2169; 0.3327 0.1867 0.4503; 0.5217 0.4061 0.4598; 0.3330 0.9901 0.7165; 0.5062 0.2408 0.7222; 0.3194 0.1689 0.9966; 0.5034 0.4245 0.9834; 0.3406 0.4866 0.2281; 0.5059 0.7641 0.2207; 0.3498 0.6695 0.4575; 0.5069 0.9104 0.4792; 0.3280 0.4950 0.7132; 0.5122 0.7481 0.7189; 0.3471 0.6583 0.9826; 0.4952 0.9023 0.9644; 0.6658 0.9961 0.2406; 0.8282 0.2328 0.2261; 0.6673 0.1623 0.4772; 0.8343 0.4145 0.4726; 0.6689 0.9958 0.7056; 0.8304 0.2505 0.7161; 0.6772 0.1608 0.9659; 0.8212 0.4079 0.9732; 0.6562 0.4926 0.2222; 0.8471 0.7628 0.2390; 0.6708 0.6630 0.4691; 0.8348 0.9175 0.4716; 0.6792 0.5038 0.7197; 0.8347 0.7543 0.7063; 0.6646 0.6592 0.9698; 0.8393 0.9242 0.9727"}}, "run_times": ["one route's r²SCAN+rVV10 relaxations and elastic bands in our DFT code, with starts and steps from PET-MAD (96 atoms): 1,073 s on 8 vCPUs (AMD EPYC 9755).", "a search for paths with PET-MAD, and its r²SCAN+rVV10 saddles in our DFT code, 2 runs (96 atoms): 2,812 to 5,700 s each on 16 vCPUs (AMD EPYC 9755, Intel Xeon 6975P-C).", "r²SCAN+rVV10 single points in our DFT code, with a search for lower electronic states and Bader charges (96 atoms): 646 s on 8 vCPUs (AMD EPYC 9755).", "the phases, bands and saddle relaxed again in r²SCAN, in our DFT code, with steps from PET-MAD (96 atoms): 659 s on 8 vCPUs (AMD EPYC 9755).", "r²SCAN single points in our DFT code, with a search for lower electronic states (96 atoms): 277 s on 8 vCPUs (AMD EPYC 9755).", "the phases, bands and saddle relaxed again in PBEsol, in our DFT code, with steps from PET-MAD (96 atoms): 503 s on 8 vCPUs (AMD EPYC 9755).", "PBEsol single points in our DFT code, with a search for lower electronic states (96 atoms): 56 s on 8 vCPUs (AMD EPYC 9755).", "the phases, bands and saddle relaxed again in LDA, in our DFT code, with steps from PET-MAD (96 atoms): 449 s on 8 vCPUs (AMD EPYC 9755).", "LDA single points in our DFT code, with a search for lower electronic states (96 atoms): 63 s on 8 vCPUs (AMD EPYC 9755).", "HSE06 single points in our DFT code, with a search for lower electronic states (96 atoms): 61 s on one H100.", "r²SCAN+rVV10 single points in our DFT code, with a search for lower electronic states and Berry phases (96 atoms): 681 s on 8 vCPUs (AMD EPYC 9755).", "r²SCAN single points in our DFT code, with a search for lower electronic states and Berry phases (96 atoms): 539 s on 8 vCPUs (AMD EPYC 9755).", "PBEsol single points in our DFT code, with a search for lower electronic states and Berry phases (96 atoms): 129 s on 8 vCPUs (AMD EPYC 9755).", "LDA single points in our DFT code, with a search for lower electronic states and Berry phases (96 atoms): 114 s on 8 vCPUs (AMD EPYC 9755)."]}